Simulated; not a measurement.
{"formula": "CuNb2CS2", "space_group": "P3m1", "property": "relaxed structure and formation energy", "method": {"name": "r²SCAN", "program": "dft", "known_error": "On compounds other than oxides and halides in our tests, it missed measured formation enthalpies by 0.06 eV per atom and volumes by 1.6% on average. Its competing phases and elements may have used any of our builds. Put on one zero, their energies agreed within 0.13 meV per atom in nine of ten, but about one magnetic run in fifty ended in another state."}, "notes": ["A learned potential took the relaxation's first steps, and DFT finished it. No distortion of lower symmetry was looked for, except any that an order of spins or orbitals brings, so the crystal may be unstable against one.", "The hull is built from a list of measured and predicted phases of these elements, in the same method. Most of those were relaxed by a learned potential and then loosely by DFT, which in a few left the potential's cell as it was.", "In our tests the cohesive energies of 22 transition metals missed by 0.4 eV per atom on average, and a compound carries its elements' errors in proportion.", "The states at the Fermi level are averaged over about 0.1 eV.", "A label such as Nb1 counts that element's sites, in the structure's order.", "Our list of phases has no other structure of this formula, so none was compared.", "The relaxed crystal is itself among the listed phases, one from the Materials Project."], "values": {"formation_energy_eV_per_atom": -0.851, "energy_above_hull_meV_per_atom": 36, "cohesive_energy_eV_per_atom": 5.9, "band_gap_eV": 0.0, "states_at_fermi_level_per_eV_per_atom": 0.25, "unenhanced_sommerfeld_coefficient_mJ_per_K2_per_mol_of_atoms": 0.59, "density_g_per_cm3": 6.13, "volume_Å3_per_atom": 14.68, "magnetic_order": "none", "dimensions_of_bonding": 3, "is_polar": true, "nearest_neighbours_Å": {"Cu–S": 2.18, "Nb–C": 2.23}, "neighbours": {"Cu": "4 S (1 at 2.18 and 3 at 2.31 Å) and 1 Nb at 2.98 Å [CuS₄, with angles of 94 and 123°]", "Nb1": "3 C at 2.23 Å, 3 S at 2.60 Å, 9 Nb (3 at 2.96 and 6 at 3.36 Å) and 1 Cu at 2.98 Å [NbC₃S₃ octahedron, angles 80 to 98°]", "Nb2": "3 C at 2.25 Å, 3 S at 2.53 Å and 9 Nb (3 at 2.96 and 6 at 3.36 Å) [NbC₃S₃ octahedron, angles 83 to 97°]", "C": "6 Nb (3 at 2.23 and 3 at 2.25 Å)", "S1": "1 Cu at 2.18 Å and 3 Nb at 2.53 Å", "S2": "3 Cu at 2.31 Å and 3 Nb at 2.60 Å"}, "shortest_distances_of_other_pairs_Å": {"Cu–Cu": 3.36}, "lowest_mixture_of_other_formulas": [{"formula": "Nb2S3", "space_group": "P6_322", "share_of_atoms": 0.556, "formation_energy_eV_per_atom": -1.341, "structure_is_from": "our own calculations"}, {"formula": "Nb6C5", "space_group": "C2/m", "share_of_atoms": 0.204, "formation_energy_eV_per_atom": -0.699, "structure_is_from": "the Materials Project"}, {"formula": "Cu", "share_of_atoms": 0.167}, {"formula": "C", "share_of_atoms": 0.074}], "energy_above_that_mixture_meV_per_atom": 36}, "structure": {"cell": {"a": 3.361, "c": 9.008}, "sites": [["Cu", "1a", 0, 0, 0], ["Nb", "1a", 0, 0, 0.3307], ["Nb", "1b", "1/3", "2/3", 0.5783], ["C", "1c", "2/3", "1/3", 0.4522], ["S", "1a", 0, 0, 0.7577], ["S", "1b", "1/3", "2/3", 0.1383]], "relaxed_in": "r²SCAN", "before_relaxation": {"source": "a calculated one from the Materials Project", "space_group": "P3m1", "cell": {"a": 3.371, "c": 9.074}, "sites": [["Cu", "1a", 0, 0, 0], ["Nb", "1a", 0, 0, 0.3316], ["Nb", "1b", "1/3", "2/3", 0.5783], ["C", "1c", "2/3", "1/3", 0.4526], ["S", "1a", 0, 0, 0.758], ["S", "1b", "1/3", "2/3", 0.1393]]}}, "notes_on_the_results": {"notes": ["Through its 4 S, Cu shares a face with 1 Nb, and corners with 6 Cu (Cu–S–Cu 94°) and 9 Nb. Through its 3 C and 3 S, Nb1 shares a face with 1 Cu, edges with 9 Nb, and corners with 6 Cu and 3 Nb (Nb–C–Nb 179°). Through its 3 C and 3 S, Nb2 shares edges with 9 Nb, and corners with 3 Cu and 3 Nb (Nb–C–Nb 179°).", "The formation energy is relative to fcc Cu, bcc Nb, graphite and orthorhombic S₈.", "No lower state came from starting with parallel spins."]}, "run_times": {"relaxation_and_ground_state": ["r²SCAN single point, 5 runs (6 atoms): from 5 s (144 k-points, spin-polarised) to 18 s (432 k-points, spin-polarised, light settings) on 4 vCPUs (AMD EPYC), summing to 44 s.", "r²SCAN relaxation (6 atoms, 605 k-points, 5 steps): 12 s on 4 vCPUs (Intel Xeon 6975P-C).", "r²SCAN single point with band energies (6 atoms, 576 k-points, bands at 299 k-points): 14 s on 4 vCPUs (Intel Xeon 6975P-C).", "Together these used 4.7 vCPU-minutes."]}}